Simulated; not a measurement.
{"formula": "WCrRh6", "space_group": "P-6m2", "property": "relaxed structure and formation energy", "method": {"name": "r²SCAN", "program": "dft", "known_error": "On magnetic metals in our tests, it missed measured formation enthalpies by 0.08 eV per atom and volumes by 2% on average. Its competing phases and elements may have used any of our builds. Put on one zero, their energies agreed within 0.13 meV per atom in nine of ten, but about one magnetic run in fifty ended in another state."}, "notes": ["A learned potential took the relaxation's first steps, and DFT finished it. No distortion of lower symmetry was looked for, except any that an order of spins or orbitals brings, so the crystal may be unstable against one.", "The values with spin–orbit coupling rest on a further run, with no atom moved and the spins started along c. All the others leave it out.", "The hull is built from a list of measured and predicted phases of these elements, in the same method. Most of those were relaxed by a learned potential and then loosely by DFT, which in a few left the potential's cell as it was.", "In our tests the cohesive energies of 22 transition metals missed by 0.4 eV per atom on average, and a compound carries its elements' errors in proportion.", "The states at the Fermi level are averaged over about 0.1 eV.", "A label such as Rh1 counts that element's sites, in the structure's order.", "The formation energy is relative to bcc W, antiferromagnetic bcc Cr and fcc Rh.", "Our list of phases has no other structure of this formula, so none was compared.", "r²SCAN puts the magnetic metals Cr, Fe and Co too low in energy beside many of their compounds, so one that has been made can seem unstable, most of all where that element is among its competing phases. In our tests, the formation energies of CoSb, Co₂P, Zr₂Co, HfCo₂, FeGe, FeSi and Cr₃Si lay about 0.1 to 0.2 eV per atom above measured ones, but those of Pt's alloys with Cr or Fe (CrPt₃, FePt, FePt₃ and Fe₃Pt) lay about as far below.", "r²SCAN can give a metal moments that are too large, or that the real one lacks, and can choose the wrong order."], "structure": {"cell": {"a": 5.438, "c": 4.315}, "sites": [["W", "1a", 0, 0, 0], ["Cr", "1d", "1/3", "2/3", 0.5], ["Rh", "3j", 0.4982, 0.5018, 0], ["Rh", "3k", 0.8327, 0.1673, 0.5]], "relaxed_in": "r²SCAN", "before_relaxation": {"source": "a calculated one from the Open Quantum Materials Database", "space_group": "P-6m2", "cell": {"a": 5.446, "c": 4.321}, "sites": [["W", "1a", 0, 0, 0], ["Cr", "1d", "1/3", "2/3", 0.5], ["Rh", "3j", 0.4964, 0.5036, 0], ["Rh", "3k", 0.8326, 0.1674, 0.5]]}}, "values": {"formation_energy_eV_per_atom": -0.208, "energy_above_hull_meV_per_atom": 9, "cohesive_energy_eV_per_atom": 5.72, "band_gap_eV": 0.0, "states_at_fermi_level_per_eV_per_atom": 0.85, "unenhanced_sommerfeld_coefficient_mJ_per_K2_per_mol_of_atoms": 2.01, "density_g_per_cm3": 12.82, "volume_Å3_per_atom": 13.81, "magnetic_order": "antiferromagnetic", "kind_of_order_is_decided_in_this_method": true, "net_moment_μB_per_formula_unit": 0.0, "formation_energy_with_spin_orbit_eV_per_atom": -0.204, "band_gap_with_spin_orbit_eV": 0.0, "states_at_fermi_level_with_spin_orbit_per_eV_per_atom": 0.85, "dimensions_of_bonding": 3, "is_polar": false, "nearest_neighbours_Å": {"Cr–Rh": 2.66, "Rh–Rh": 2.67, "W–Rh": 2.67}, "neighbours": {"W": "12 Rh (6 at 2.67 and 6 at 2.72 Å) [anticuboctahedron]", "Cr": "12 Rh (6 at 2.66 and 6 at 2.72 Å) [anticuboctahedron]", "Rh1": "2 Cr at 2.66 Å, 8 Rh (4 at 2.67, 2 at 2.69 and 2 at 2.75 Å) and 2 W at 2.72 Å [anticuboctahedron]", "Rh2": "8 Rh (4 at 2.67, 2 at 2.71 and 2 at 2.73 Å), 2 W at 2.67 Å and 2 Cr at 2.72 Å [anticuboctahedron]"}, "shortest_distances_of_other_pairs_Å": {"W–Cr": 3.81}, "lowest_mixture_of_other_formulas": [{"formula": "CrRh3", "space_group": "Pm-3m", "share_of_atoms": 0.5, "formation_energy_eV_per_atom": -0.155, "structure_is_from": "the Materials Project"}, {"formula": "WRh3", "space_group": "P6_3/mmc", "share_of_atoms": 0.5, "formation_energy_eV_per_atom": -0.28, "structure_is_from": "the Materials Project"}], "energy_above_that_mixture_meV_per_atom": 9}, "run_times": {"relaxation_and_ground_state": ["The learned potential PET-OMat, first guess at the structure, which DFT may not use (8 atoms): 9 s on 4 vCPUs (AMD EPYC).", "r²SCAN single point, 8 runs: from 8 s (8 atoms, 441 k-points, light settings) to 33 s (16 atoms, 245 k-points, spin-polarised, light settings) on 4 vCPUs (AMD EPYC), summing to 2.5 min.", "r²SCAN single point, 3 runs (16 atoms, spin-polarised): from 26 s (486 k-points) to 32 s (384 k-points, light settings) on 16 vCPUs (AMD EPYC), summing to 85 s.", "r²SCAN relaxation, 3 runs (spin-polarised): from 13 s (8 atoms, 441 k-points, 5 steps) to 25 s (16 atoms, 245 k-points, 4 steps) on 16 vCPUs (AMD EPYC), summing to 52 s.", "r²SCAN single point with band energies (16 atoms, 486 k-points, bands at 95 k-points, spin-polarised): 47 s on 16 vCPUs (AMD EPYC).", "r²SCAN single point with density of states (16 atoms, 108 k-points, 864-point k-mesh for the density of states, spin-polarised): 25 s on 16 vCPUs (AMD EPYC).", "r²SCAN+SOC single point with density of states (16 atoms, 108 k-points, 864-point k-mesh for the density of states): 56 s on 16 vCPUs (AMD EPYC).", "Together these used 81 vCPU-minutes."]}}